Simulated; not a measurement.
{"formula": "LuSb2O4Cl", "space_group": "P4/mmm", "property": "band gap", "method": {"name": "HSE06, without phonons or spin–orbit coupling, but for the values that name the coupling", "program": "dft", "known_error": "In our tests on 31 oxides and halides of Zn, Cd, Ga, In, Ge, Sn or Sb, HSE06's gap was nearly always narrower than the measured one, by 0.55 eV on average."}, "notes": ["The change that spin–orbit coupling makes to the gap is from HSE06 made self-consistent with it."], "values": {"band_gap_eV": 1.8, "gap_type": "indirect", "valence_top_at": "R", "conduction_bottom_at": "Γ", "least_direct_gap_eV": 2.45, "least_direct_gap_at": "Γ", "band_gap_with_spin_orbit_eV": 1.78, "least_direct_gap_with_spin_orbit_eV": 2.42}, "structure": {"cell": {"a": 3.745, "c": 8.754}, "sites": [["Lu", "1a", 0, 0, 0], ["Sb", "2h", 0.5, 0.5, 0.2765], ["O", "4i", 0, 0.5, 0.1559], ["Cl", "1b", 0, 0, 0.5]], "relaxed_in": "r²SCAN", "starting_structure": "a calculated one from the Alexandria database"}, "ground_state": {"method": "r²SCAN", "program": "dft", "energy_above_hull_meV_per_atom": 0, "band_gap_eV": 1.31, "band_gap_with_spin_orbit_eV": 1.28, "magnetic_order": "none"}, "run_times": {"this_property": ["HSE06 single point with band energies (8 atoms, 147 k-points, bands at 3 k-points): 14 s on 16 vCPUs (Intel Xeon).", "HSE06 single point (8 atoms, 36 k-points): 8 s on 16 vCPUs (Intel Xeon).", "HSE06+SOC single point (8 atoms, 36 k-points): 33 s on 16 vCPUs (Intel Xeon).", "Together these used 15 vCPU-minutes."]}}